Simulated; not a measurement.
{"formula": "Sr2ScGaSe5", "space_group": "Cmc2_1", "property": "refractive index and optical absorption", "method": {"name": "r²SCAN+rVV10 by independent particles, moved to HSE06's gap, without excitons, local fields, phonons or spin–orbit coupling", "program": "dft", "known_error": "In our tests on 54 crystals with direct gaps over 1.2 eV, it missed the refractive index measured below the gap by 3% on average, while Abbe numbers were about a quarter too high, and absorption near the edge was often only half the measured."}, "notes": ["The onsets share the error of HSE06's gap. In our tests on 150 semiconductors to which it gave 1 to 4 eV, HSE06 missed the measured gap by 0.3 eV on average, and was up to about 1 eV too narrow in ionic ones.", "The remaining notes are on the crystal's structure and ground state.", "The gap in r²SCAN+rVV10 is typically 20 to 30% too narrow, by our tests."], "caution": "Some of these results are doubtful; see the notes after them.", "structure": {"cell": {"a": 4.007, "b": 18.112, "c": 12.685}, "sites": [["Sr", "4a", 0, 0.119, 0], ["Sr", "4a", 0, 0.1292, 0.3636], ["Sc", "4a", 0, 0.2091, 0.6585], ["Ga", "4a", 0, 0.4404, 0.2501], ["Se", "4a", 0, 0.0491, 0.6397], ["Se", "4a", 0, 0.2924, 0.0183], ["Se", "4a", 0, 0.3112, 0.3098], ["Se", "4a", 0, 0.3522, 0.679], ["Se", "4a", 0, 0.4982, 0.9126]], "relaxed_in": "r²SCAN+rVV10", "starting_structure": "a calculated one from the Alexandria database"}, "values": {"refractive_index_at_long_wavelengths": 2.52, "electronic_permittivity": 6.35, "refractive_index_at_589_nm": 2.75, "refractive_index_at_589_nm_by_polarisation": {"along a": 2.8, "along b": 2.68, "along c": 2.76}, "birefringence_at_long_wavelengths": 0.072, "birefringence_at_589_nm": 0.116, "abbe_number": null, "onset_of_direct_absorption_at_1_per_μm_eV": 2.31, "onset_above_band_gap_eV": 0.08, "onset_of_direct_absorption_at_10_per_μm_eV": 3.33, "direct_absorption_at_589_nm_per_μm": 0, "efficiency_of_an_ideal_solar_cell_0.5_μm_thick_by_direct_absorption_percent": 15.3}, "ground_state": {"method": "r²SCAN+rVV10", "program": "dft", "energy_above_hull_meV_per_atom": 8, "magnetic_order": "none"}, "notes_on_the_results": {"notes": ["Every transition is moved up by 0.50 eV, which makes the least direct gap 2.23 eV, as in HSE06. That is also its band gap.", "The transition across r²SCAN+rVV10's least direct gap, at Γ, is weak: its Kane energy 2|p|²/m is 0.71 eV, as a mean over polarisations (0.00 along a, 2.1 along b and 0.00 along c). The first transition at that point whose mean Kane energy is 1 eV or more lies 0.05 eV higher.", "The polarisations' onsets lie close together: their spread, from where one reaches 1 per μm to where all do, is 0.06 eV.", "Up to 9 eV, the mean ε₂, smoothed by 0.1 eV, has a peak of 8.5 at 6.9 eV.", "The mean index rises by 0.1992 from 656 to 486 nm, for an Abbe number of 8.8, which doesn't count, since the crystal absorbs at or near those wavelengths.", "Sunlight (AM1.5G) offers 10.2 mA/cm² above the band gap of 2.23 eV, of which a film 500 nm thick on a mirror, with no reflection at its front, absorbs 8.6. With only the radiative loss of a perfect absorber with that gap, a film's efficiency would be 15.3%.", "Spin–orbit coupling, which is left out, narrows the least direct gap by 0.13 eV, and may move the onsets by as much. The absorption at 589 nm could then be much stronger."]}, "run_times": {"this_property": ["HSE06 single point with band energies (18 atoms, 20 k-points, bands at 2 k-points): 36 s on 16 vCPUs (AMD EPYC).", "r²SCAN+rVV10 single point with independent-particle optics (18 atoms, 40 k-points, 20-point k-mesh for the optics, 238 bands, k·p interpolation between the k-points): 3.3 min on 4 vCPUs (AMD EPYC).", "r²SCAN+rVV10 single point with independent-particle optics (18 atoms, 40 k-points, 1 k-point for the optics, 62 empty bands): 2.0 min on 4 vCPUs (AMD EPYC).", "Together these used 31 vCPU-minutes."]}}